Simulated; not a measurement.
{"material": "Nb2CS2", "space_group": "P-3m1 (164)", "method": "Plane-wave PAW DFT in our DFT code, on a perfect, fully ordered crystal, which may really be disordered, or stable only at another pressure or temperature. The main method, r²SCAN, relaxed it at 0 K within its space group, and searched its primitive cell for a lower electronic or magnetic state. Its Fermi surface is in r²SCAN, PBEsol, LAK (the meta-GGA of Lebeda, Aschebrock and Kümmel), HSE06 and r²SCAN with spin–orbit coupling, all from that structure and any moments, with no further search. Spin–orbit coupling is left out unless it's named. The interpolated bands were cut into sheets at a row of energies, for a thermal mean at 295 K, and Chambers's formula was summed over the electrons' semiclassical orbits on them, without magnetic breakdown. Except in any section on phonons, the scattering isn't calculated. Every state is assumed to have either the same mean free path λ or the same relaxation time, whose size then cancels from the weak-field Hall coefficient. The Hall tensors for assumed scattering in r²SCAN, PBEsol, LAK, HSE06 and r²SCAN with spin–orbit coupling, at 295 and 0 K, and any bands' parts of them, come instead from further runs, in which our own code summed the weak-field limit of Chambers's formula over the sheets' triangles, with no orbits. Those sheets were cut at the usual accuracy.", "definitions": "The Hall tensor R is that of E = (R B) × J, and is negative for electrons. Its mean is a third of its trace. The Hall density is 1/|eR|, from that mean, and counts the carriers only for a single round pocket. ρλ is the resistivity times an equal path, and its mean is that of the mean conductivity. The Hall mobility is the size of the mean R over the mean resistivity, so in an anisotropic metal it mixes directions. It's left out where the anisotropy is extreme, or puts it above the mobility for every choice of axes. The ballistic conductance is per area of the named plane. x lies along a, y in the plane of a and b, and z at right angles to both.", "tests": "Our tests, as shares of a Hall tensor's largest component (or of 0.5e-10 m³/C, if that is more), for assumed scattering: in the main method, finer meshes and sheets moved about 4,000 metals' tensors at 0 K by a median 0.3%, about one in 100 by over 10%, and the worst by 56%. Our own sum over the triangles stands in for the orbits where the usual sheets failed, where ρλ differs over tenfold between directions, or where the tensors at 0 and 295 K lie very far apart. In PBEsol, VASP with BoltzTraP2 repeated 131 cells of up to 8 atoms within a median 2.5% for equal paths and 5% for equal times, though a tenth were over about 20% off, and the worst 73%. The finer settings moved the mean transverse magnetoresistance at 100 T nm by a median 0.3% of itself and up to 20%, where it's over 0.001%. HSE06's k-mesh is twice as coarse as the others', and neither it nor the phonons' meshes were tested.", "lab_check": "Our Hall coefficients missed their lab check, which was fixed beforehand for equal paths. In 15 nonmagnetic compounds at room temperature, two of them silicides and none an aluminide, the main method's differed from the measured ones by a median 59%, with one sign wrong, and 5 of 14 elements' signs were wrong too. For equal times the compounds' differed by 57%, with no sign wrong. With the phonons' own scattering they differed by 39%, with no sign wrong, in the 14 that gave a value. Most of the measurements are of films or were read off figures, and three doubtful ones were left out. Other studies of three of our worst misses, which we looked for only afterwards, differ from those used by up to tenfold and lie nearer to ours, so these figures may overstate our errors up to twofold.", "doubts": ["Dispersion may matter to its structure, and was left out, so any weakly bound layers or chains may lie too far apart.", "Some of these results are doubtful; see the notes after them."], "with_the_phonons'_scattering": "Its phonons weren't calculated, so its stability is unchecked too.", "Hall_coefficient_at_295_K_for_assumed_scattering_1e-10_m3_C": {"r²SCAN": {"equal_mean_free_paths": {"field along a": -3.53, "field along c": -6.2, "mean": -4.42}, "equal_relaxation_times": {"field along a": -0.467, "field along c": -2.72, "mean": -1.22}}, "PBEsol": {"equal_mean_free_paths": {"field along a": -3.45, "field along c": -6.99, "mean": -4.63}, "equal_relaxation_times": {"field along a": -1.37, "field along c": -3.23, "mean": -1.99}}, "LAK": {"equal_mean_free_paths": {"field along a": -4.73, "field along c": -4.91, "mean": -4.79}, "equal_relaxation_times": {"field along a": 0.003, "field along c": -2.1, "mean": -0.697}}, "HSE06": {"equal_mean_free_paths": {"field along a": -5.39, "field along c": -5.28, "mean": -5.36}, "equal_relaxation_times": {"field along a": -0.473, "field along c": -2.34, "mean": -1.09}}, "r²SCAN with spin–orbit coupling": {"equal_mean_free_paths": {"field along a": -3.48, "field along c": -6.22, "mean": -4.39}, "equal_relaxation_times": {"field along a": -0.358, "field along c": -2.7, "mean": -1.14}}}, "its_mean_for_equal_paths": {"sign": "All 5 methods with a value have it negative, though they share that assumption.", "range_across_methods_1e-10_m3_C": 0.97, "as_percent_of_their_mean_size": 21.0}, "from_that_mean": {"r²SCAN": {"sign": "as of electrons", "Hall_density_1e22_per_cm3": 1.41, "Hall_density_per_atom": 0.235}, "PBEsol": {"sign": "as of electrons", "Hall_density_1e22_per_cm3": 1.35, "Hall_density_per_atom": 0.224}, "LAK": {"sign": "as of electrons", "Hall_density_1e22_per_cm3": 1.3, "Hall_density_per_atom": 0.217}, "HSE06": {"sign": "as of electrons", "Hall_density_1e22_per_cm3": 1.17, "Hall_density_per_atom": 0.194}, "r²SCAN with spin–orbit coupling": {"sign": "as of electrons", "Hall_density_1e22_per_cm3": 1.42, "Hall_density_per_atom": 0.236}}, "by_band_in_r²SCAN_for_equal_paths": {"about": "The bands near the Fermi level, upwards in energy, but for those with next to no part. Two that a screw axis sticks together on a face of the zone count as one.", "bands": [{"percent_of_the_conductivity": 37.1, "part_of_the_mean_Hall_coefficient_1e-10_m3_C": 6.21}, {"percent_of_the_conductivity": 61.3, "part_of_the_mean_Hall_coefficient_1e-10_m3_C": -8.36}, {"percent_of_the_conductivity": 1.6, "part_of_the_mean_Hall_coefficient_1e-10_m3_C": -2.27}]}, "magnetoresistance": {"about": "The rise of the resistivity in a field, in % and to no finer than 0.001, for equal paths. It depends only on the field times the path. A mean is over fields and currents along x, y and z. These values have no lab check.", "transverse_mean": {"r²SCAN": {"100 T nm": 1.6, "1000 T nm": 55.0}, "PBEsol": {"100 T nm": 1.6, "1000 T nm": 53.0}, "LAK": {"100 T nm": 1.6, "1000 T nm": 56.0}, "HSE06": {"100 T nm": 1.6, "1000 T nm": 56.0}, "r²SCAN with spin–orbit coupling": {"100 T nm": 1.5, "1000 T nm": 55.0}}, "longitudinal_mean": {"r²SCAN": {"100 T nm": 1.1, "1000 T nm": 18.0}, "PBEsol": {"100 T nm": 1.1, "1000 T nm": 19.0}, "LAK": {"100 T nm": 1.2, "1000 T nm": 18.0}, "HSE06": {"100 T nm": 1.2, "1000 T nm": 18.0}, "r²SCAN with spin–orbit coupling": {"100 T nm": 1.1, "1000 T nm": 18.0}}, "in_r²SCAN_at_100_T_nm": {"field along x": {"current along x": 0.22, "current along y": 0.37, "current along z": 1.7}, "field along y": {"current along x": 0.38, "current along y": 0.2, "current along z": 1.7}, "field along z": {"current along x": 2.5, "current along y": 2.5, "current along z": 2.8}}}, "Fermi_surface": {"r²SCAN": {"rho_lambda_1e-16_ohm_m2": {"along a": 13.6, "along c": 313.0, "mean": 19.9}, "mean_speed_1e5_m_s": 5.94, "ballistic_conductance_1e15_S_m2": {"(0001)": 0.0819, "(10-10)": 0.469, "(11-20)": 0.478, "(10-11)": 0.449}}, "PBEsol": {"rho_lambda_1e-16_ohm_m2": {"along a": 14.1, "along c": 287.0, "mean": 20.7}, "mean_speed_1e5_m_s": 5.7, "ballistic_conductance_1e15_S_m2": {"(0001)": 0.0859, "(10-10)": 0.45, "(11-20)": 0.461, "(10-11)": 0.431}}, "LAK": {"rho_lambda_1e-16_ohm_m2": {"along a": 13.3, "along c": 308.0, "mean": 19.5}, "mean_speed_1e5_m_s": 5.96, "ballistic_conductance_1e15_S_m2": {"(0001)": 0.082, "(10-10)": 0.48, "(11-20)": 0.488, "(10-11)": 0.459}}, "HSE06": {"rho_lambda_1e-16_ohm_m2": {"along a": 13.4, "along c": 360.0, "mean": 19.8}, "mean_speed_1e5_m_s": 6.87, "ballistic_conductance_1e15_S_m2": {"(0001)": 0.0756, "(10-10)": 0.474, "(11-20)": 0.482, "(10-11)": 0.453}}, "r²SCAN with spin–orbit coupling": {"rho_lambda_1e-16_ohm_m2": {"along a": 13.6, "along c": 318.0, "mean": 20.0}, "mean_speed_1e5_m_s": 5.92, "ballistic_conductance_1e15_S_m2": {"(0001)": 0.0811, "(10-10)": 0.468, "(11-20)": 0.477, "(10-11)": 0.448}}}, "at_0_K": {"Hall_coefficient_1e-10_m3_C": {"r²SCAN": {"equal_mean_free_paths": {"field along a": -3.06, "field along c": -6.54, "mean": -4.22}, "equal_relaxation_times": {"field along a": -0.383, "field along c": -2.78, "mean": -1.18}}}, "largest_change_of_a_component_with_finer_meshes_and_sheets_in_r²SCAN": {"equal_mean_free_paths": {"1e-10_m3_C": 0.003, "percent_of_the_largest_component": 0.0}, "equal_relaxation_times": {"1e-10_m3_C": 0.003, "percent_of_the_largest_component": 0.1}}}, "copper_calculated_likewise": {"Hall_coefficient_at_295_K_1e-10_m3_C": {"with_the_phonons'_scattering": {"r²SCAN": -0.399, "PBEsol": -0.389, "RPBE": -0.477}, "equal_mean_free_paths": {"r²SCAN": -0.357, "PBEsol": -0.358, "LAK": -0.35, "HSE06": -0.375}, "equal_relaxation_times": {"r²SCAN": -0.452, "PBEsol": -0.453, "LAK": -0.444, "HSE06": -0.472}}, "transverse_magnetoresistance_at_100_T_nm_percent": {"r²SCAN": 0.027, "PBEsol": 0.027, "LAK": 0.027, "HSE06": 0.028}}, "structure_in_r²SCAN": {"conventional_cell": {"lengths_A": [3.29, 3.29, 8.8745], "angles_deg": [90.0, 90.0, 120.0]}, "primitive_vectors_A": [[3.29, 0.0, 0.0], [-1.645, 2.8492, 0.0], [0.0, 0.0, 8.8745]], "fractional_sites": [["Nb", 0.3333, 0.6667, 0.1341], ["Nb", 0.6667, 0.3333, 0.8659], ["C", 0.0, 0.0, 0.0], ["S", 0.3333, 0.6667, 0.6837], ["S", 0.6667, 0.3333, 0.3163]]}, "notes_on_the_results": {"doubts": ["In r²SCAN its ρλ differs 23-fold between directions, so a polycrystal's Hall coefficient can lie far from this mean.", "In r²SCAN, PBEsol, LAK, HSE06 and r²SCAN with spin–orbit coupling it conducts so poorly in some direction that the Hall components with the current or the Hall voltage along it, and so their mean, may be numerically unsure."]}, "run_times": ["r²SCAN relaxation of the crystal, with a search for lower electronic states, in our DFT code (5 atoms): 108 s on 32 vCPUs (AMD EPYC 9755).", "r²SCAN Fermi sheets at 295 K, with their orbits in a magnetic field, in our DFT code (5 atoms): 65 s on 16 vCPUs (AMD EPYC).", "r²SCAN Fermi sheets at 0 K, with their orbits in a magnetic field, in our DFT code, 2 runs (5 atoms): 17 to 22 s each on 16 vCPUs (AMD EPYC, Intel Xeon).", "PBEsol Fermi sheets at 295 K, with their orbits in a magnetic field, in our DFT code (5 atoms): 106 s on 16 vCPUs (Intel Xeon).", "LAK Fermi sheets at 295 K, with their orbits in a magnetic field, in our DFT code (5 atoms): 51 s on 16 vCPUs (Intel Xeon).", "HSE06 Fermi sheets at 295 K, with their orbits in a magnetic field, in our DFT code (5 atoms): 51 s on 16 vCPUs (AMD EPYC).", "r²SCAN with spin–orbit coupling Fermi sheets at 295 K, with their orbits in a magnetic field, in our DFT code (5 atoms): 103 s on 16 vCPUs (Intel Xeon).", "r²SCAN Fermi sheets at 295 K, for the sum over their triangles, in our DFT code (5 atoms): 75 s on 16 vCPUs (Intel Xeon).", "PBEsol Fermi sheets at 295 K, for the sum over their triangles, in our DFT code (5 atoms): 59 s on 16 vCPUs (AMD EPYC).", "LAK Fermi sheets at 295 K, for the sum over their triangles, in our DFT code (5 atoms): 36 s on 16 vCPUs (AMD EPYC).", "HSE06 Fermi sheets at 295 K, for the sum over their triangles, in our DFT code (5 atoms): 73 s on 16 vCPUs (AMD EPYC).", "r²SCAN with spin–orbit coupling Fermi sheets at 295 K, for the sum over their triangles, in our DFT code (5 atoms): 365 s on 16 vCPUs (Intel Xeon).", "r²SCAN Fermi sheets at 0 K, for the sum over their triangles, in our DFT code (5 atoms): 35 s on 16 vCPUs (Intel Xeon)."]}